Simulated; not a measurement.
{"formula": "SrBi2Se4", "space_group": "Cmcm", "property": "refractive index and optical absorption", "method": {"name": "r²SCAN+rVV10 by independent particles, moved to HSE06's gap, without excitons, local fields, phonons or spin–orbit coupling", "program": "dft", "known_error": "In our test on PbTe, whose gap spin–orbit coupling nearly closes, this method falsely made it a solar cell of 28% efficiency."}, "notes": ["If p, d or f levels of Bi form a band edge, spin–orbit coupling mixes them, which can brighten a weak or forbidden transition, though not one that parity forbids, and can shrink the spread between polarisations.", "The onsets share the error of HSE06's gap. In our tests on 56 compounds of Tl, Pb or Bi, HSE06 without spin–orbit coupling missed the measured gap by 0.5 eV on average, and was usually too wide.", "Coordinates of k are in the reciprocal axes of the conventional cell.", "The remaining notes are on the crystal's structure and ground state.", "The ground state's two gaps alone don't show whether spin–orbit coupling has inverted the bands.", "Without spin–orbit coupling, the gap in r²SCAN+rVV10 of a compound of Pb, Bi or Po can be far wider than the real one, as it is in PbTe and Bi₂Te₃.", "With spin–orbit coupling a gap in r²SCAN+rVV10 is usually too narrow, unless the bands are inverted, so it needn't be nearer the real one than the gap without."], "caution": "Some of these results are doubtful; see the notes after them.", "values": {"refractive_index_at_long_wavelengths": 3.54, "electronic_permittivity": 12.5, "refractive_index_at_589_nm": 4.68, "refractive_index_at_589_nm_by_polarisation": {"along a": 5.26, "along b": 4.5, "along c": 4.23}, "birefringence_at_long_wavelengths": 0.291, "birefringence_at_589_nm": 1.035, "abbe_number": null, "onset_of_direct_absorption_at_1_per_μm_eV": 1.47, "onset_above_band_gap_eV": 0.28, "onset_of_direct_absorption_at_10_per_μm_eV": 2.06, "direct_absorption_at_589_nm_per_μm": 11, "efficiency_of_an_ideal_solar_cell_0.5_μm_thick_by_direct_absorption_percent": 26.2}, "structure": {"cell": {"a": 4.18, "b": 13.761, "c": 14.245}, "sites": [["Sr", "4c", 0, 0.1133, 0.25], ["Bi", "8f", 0, 0.3656, 0.0713], ["Se", "4a", 0, 0, 0], ["Se", "4c", 0, 0.4545, 0.25], ["Se", "8f", 0, 0.2732, 0.6183]], "relaxed_in": "r²SCAN+rVV10", "starting_structure": "a calculated one from the Alexandria database"}, "ground_state": {"method": "r²SCAN+rVV10", "program": "dft", "energy_above_hull_meV_per_atom": 34, "magnetic_order": "none"}, "notes_on_the_results": {"notes": ["Spin–orbit coupling takes much of HSE06's gap, so this spectrum, which lacks it, may be far from the real one.", "Every transition is moved up by 0.22 eV, which makes the least direct gap 1.19 eV, as in HSE06. That is also its band gap.", "The transition across r²SCAN+rVV10's least direct gap, at the zone-boundary point k = (0, 1, 0), is weak: its Kane energy 2|p|²/m is 0.84 eV, as a mean over polarisations (0.00 along a, 2.5 along b and 0.00 along c). The first transition at that point whose mean Kane energy is 1 eV or more lies 0.16 eV higher.", "Some polarisation reaches 1 per μm at 1.36 eV, and at 1.59 eV all of them do, a spread of 0.23 eV. By axis, it is first reached at 1.59 eV along a, 1.36 eV along b and 1.42 eV along c.", "Up to 8 eV, the mean ε₂, smoothed by 0.1 eV, has a peak of 29 at 3.3 eV.", "Light of 589 nm lies above the direct gap, so the index there is the real part of a complex one, which we haven't tested and which can change fast with the wavelength. The mean index rises by 0.4459 from 656 to 486 nm, for an Abbe number of 8.3, which doesn't count, since the crystal absorbs at or near those wavelengths.", "Sunlight (AM1.5G) offers 40.5 mA/cm² above the band gap of 1.19 eV, of which a film 500 nm thick on a mirror, with no reflection at its front, absorbs 31.9. With only the radiative loss of a perfect absorber with that gap, a film's efficiency would be 26.2%.", "Spin–orbit coupling, which is left out, narrows the least direct gap by 0.85 eV, and may move the onsets by as much. A solar cell's efficiency could be far from this one.", "Spin–orbit coupling may invert these bands, which would make this spectrum's edge false."]}, "run_times": {"this_property": ["HSE06 single point with band energies (14 atoms, 40 k-points, bands at 4 k-points): 28 s on 32 vCPUs (AMD EPYC).", "r²SCAN+rVV10 single point with independent-particle optics (14 atoms, 80 k-points, 40-point k-mesh for the optics, 187 bands, k·p interpolation between the k-points): 2.0 min on 4 vCPUs (AMD EPYC).", "r²SCAN+rVV10 single point with independent-particle optics (14 atoms, 80 k-points, 1 k-point for the optics, 33 empty bands): 49 s on 4 vCPUs (AMD EPYC).", "Together these used 26 vCPU-minutes."]}}